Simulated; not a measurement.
{"formula": "Cd2ZnO3", "space_group": "Imm2", "property": "point defect", "of": {"defect": "interstitial Cd"}, "method": {"name": "DD-RSH-CAM supercell at one k-point, with the atoms held where r²SCAN left them after a search in PBEsol, and corrected for its size", "program": "VASP 6.6.1, with our DFT code for the band gap and the permittivities, and pydefect 0.10.1 for the correction"}, "notes": ["The remaining notes are on the crystal's structure and ground state.", "The gap of an oxide of Zn, Cd, In or tetravalent Sn in r²SCAN is often half the real one."], "caution": "Some of these results are doubtful; see the notes after them.", "values": {"host_band_gap_eV": 1.78, "stable_charges": [2, 1, 0], "further_charges_may_be_stable": true, "transition_levels": [{"charges": "+2/+1", "above_valence_band_eV": 1.74, "below_conduction_band_eV": 0.04, "kind": "shallow donor"}, {"charges": "+1/0", "above_valence_band_eV": 1.77, "below_conduction_band_eV": 0.01, "kind": "shallow donor"}]}, "structure": {"cell": {"a": 3.42, "b": 10.414, "c": 4.924}, "sites": [["Cd", "4d", 0, 0.3369, 0], ["Zn", "2a", 0, 0, 0.0044], ["O", "2b", 0, 0.5, 0.7157], ["O", "4d", 0, 0.1548, 0.7773]], "relaxed_in": "r²SCAN", "starting_structure": "a calculated one from the Alexandria database"}, "ground_state": {"method": "r²SCAN", "program": "our DFT code", "energy_above_hull_meV_per_atom": 77, "magnetic_order": "none"}, "notes_on_the_results": {"notes": ["Those differ slightly, which adds to the error of any difference between the runs, and can by itself fail a check.", "Charges from +2 to 0 were calculated, in a supercell of 54 atoms whose images lie 10.3 Å apart. There, at one mean-value k-point, away from Γ, VASP relaxed seven defect structures with PBEsol, and then, with r²SCAN, the best at each charge that the defect held. A relaxation stops, often at its first step in the second functional, once it is predicted to gain under 4 meV more in the first or 8 meV in the second, and that gain is counted. One that runs out of steps may have up to 50 meV left. The size correction (after Kumagai and Oba) uses a static permittivity of 11.1 to 11.8 by axis, from our DFT code's perturbation theory with r²SCAN. That functional gives this crystal a direct gap of only 0.23 eV, so the permittivity is a rough one, from a coarse k-mesh that avoids the points of high symmetry.", "VASP then ran DD-RSH-CAM on two of the defect's structures and on the perfect cell, with the atoms held. Those are the states that were stable in r²SCAN or might become so, and the hybrid hasn't tested any other charge. The valence-band top is the perfect cell's highest level, moved by r²SCAN's step from its k-point to the true top, and the gap of 1.8 eV is DD-RSH-CAM's by our DFT code. DD-RSH-CAM's share of exact exchange falls from 100% at short range to 13% at long range, which is the inverse of the crystal's electronic permittivity, and is half way between at 0.4 Å.", "As the Fermi level rises through the gap, the defect's charge goes from +2 to +1, then 0. (+2/+1) is shallow: no deeper state of its electron was found, and a hydrogen-like model with a calculated band mass of 0.1 free-electron masses binds it by roughly 0.042 eV. (+1/0) is shallow: no deeper state of its electron was found, and a hydrogen-like model with a calculated band mass of 0.1 free-electron masses binds it by roughly 0.011 eV. No negative state was found to be stable in the gap.", "Counting from the valence-band top, the study from r²SCAN's energies, in HSE06's gap of 1.3 eV, has (+2/+1) shallow, about 0.042 eV from the conduction-band bottom by a hydrogen-like model; (+1/0) shallow, about 0.011 eV from the conduction-band bottom by a hydrogen-like model.", "At a charge of +2, it has 4 O at 2.07 to 2.27 Å, and one Cd atom has moved 0.9 Å away from it.", "In DD-RSH-CAM some of the charge is in a band at a charge of +1, so that state is left out.", "No run was made at a negative charge, since the search stops where PBEsol shows no level of the defect's own for more electrons, so such a state isn't ruled out.", "These further numbers aren't settled. A state at a charge of +1 isn't counted, since some of the charge is in a band. If it is counted, then by DD-RSH-CAM's own states, at +2 and +1, (+2/+1) lies 0.23 eV inside the conduction band. The energy of so spread an electron depends on the cell. At its one k-point, the perfect crystal's lowest empty level lies 1.12 eV above the conduction-band bottom, and the electron gains up to 0.27 eV by exchange with itself.", "Only its likeliest places were calculated, so a lower one may have been missed. With so narrow a gap in r²SCAN the bands are far from parabolic, so the band mass is rough, and so is a shallow level's depth. Only the nearest neighbours are listed, so longer bonds may be left out.", "A shallow level's depth isn't the hybrid's own, since the model takes its mass and permittivity from the study in r²SCAN. In our tests on nine oxides of Zn, Cd or main-group metals, DD-RSH-CAM's gap was always wider than the measured one, by 0.7 eV on average. So this gap may be too wide, and levels may lie nearer one edge or both than is given."], "on_the_method": {"known_error": "This sort of defect wasn't checked systematically, but donors' levels deeper than 0.1 eV were 0.4 eV from measured ones on average, and anion vacancies' 0.2 eV."}}, "run_times": {"this_property": ["Our DFT code, r²SCAN DFPT permittivity and Born charges with their ground state (6 atoms, 480 k-points, 2,592-point k-mesh for the density and further k-points of its own for the field's response): 49 s on 16 vCPUs (AMD EPYC).", "Our DFT code, RPA@r²SCAN dielectric matrix at one q-point with its ground state (6 atoms, 9 k-points, 787 empty bands, 150 eV screening cutoff): 17 s on 4 vCPUs (AMD EPYC).", "Our DFT code, DD-RSH-CAM single point (6 atoms, 243 k-points): 66 s on 16 vCPUs (AMD EPYC).", "Our DFT code, r²SCAN single point (6 atoms, 120 k-points): 5 s on 4 vCPUs (Intel Xeon 6975P-C).", "Our DFT code, HSE06 single point (6 atoms, 243 k-points): 35 s on 16 vCPUs (AMD EPYC).", "Our DFT code, r²SCAN single point with band energies (6 atoms, 243 k-points, bands at 4 k-points): 11 s on 4 vCPUs (Intel Xeon 6975P-C).", "Our DFT code, r²SCAN DFPT permittivity and Born charges with their ground state (6 atoms, 135 k-points): 6.2 min on 4 vCPUs (AMD EPYC 7R32).", "Our DFT code, r²SCAN DFPT Γ-point phonons with their ground state (6 atoms, 135 k-points): 12 min on 4 vCPUs (Intel Xeon 6975P-C).", "pydefect, finite-size charge corrections, 8 runs: 2 to 4 s each on 4 vCPUs, summing to 23 s.", "Its runs, timed or not, include those on the perfect crystal, and the semilocal search for the defect's structures."]}}